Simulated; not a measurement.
{"formula": "Sc2Zr3Rh2", "space_group": "C2/m", "property": "relaxed structure and formation energy", "method": {"name": "r²SCAN", "program": "dft", "known_error": "On alloys and other crystals with few anions or none in our tests, it missed measured formation enthalpies by 0.05 eV per atom and volumes by 1.5% on average. Its competing phases and elements may have used any of our builds. Put on one zero, their energies agreed within 0.13 meV per atom in nine of ten, but about one magnetic run in fifty ended in another state."}, "notes": ["A learned potential took the relaxation's first steps, and DFT finished it. No distortion of lower symmetry was looked for, except any that an order of spins or orbitals brings, so the crystal may be unstable against one.", "The hull is built from a list of measured and predicted phases of these elements, in the same method. Most of those were relaxed by a learned potential and then loosely by DFT, which in a few left the potential's cell as it was.", "In our tests the cohesive energies of 22 transition metals missed by 0.4 eV per atom on average, and a compound carries its elements' errors in proportion.", "The states at the Fermi level are averaged over about 0.1 eV.", "A label such as Zr1 counts that element's sites, in the structure's order.", "The formation energy is relative to hcp Sc (ferromagnetic in r²SCAN, unlike the real metal; the moments lower that metal by about 40 meV per Sc atom), ω-Zr (lower in r²SCAN than its usual form) and fcc Rh.", "Our list of phases has no other structure of this formula, so none was compared."], "structure": {"cell": {"a": 11.371, "b": 3.437, "c": 8.228, "beta": 114.09}, "sites": [["Sc", "4i", 0.3488, 0, 0.1928], ["Zr", "2a", 0, 0, 0], ["Zr", "4i", 0.116, 0, 0.4463], ["Rh", "4i", 0.3364, 0, 0.7676]], "relaxed_in": "r²SCAN", "before_relaxation": {"source": "a calculated one from the Alexandria database", "space_group": "C2/m", "cell": {"a": 11.352, "b": 3.432, "c": 8.262, "beta": 113.58}, "sites": [["Sc", "4i", 0.3508, 0, 0.1929], ["Zr", "2a", 0, 0, 0], ["Zr", "4i", 0.1163, 0, 0.4487], ["Rh", "4i", 0.3348, 0, 0.7705]]}}, "values": {"formation_energy_eV_per_atom": -0.515, "energy_above_hull_meV_per_atom": 99, "cohesive_energy_eV_per_atom": 5.66, "band_gap_eV": 0.0, "states_at_fermi_level_per_eV_per_atom": 1.03, "unenhanced_sommerfeld_coefficient_mJ_per_K2_per_mol_of_atoms": 2.43, "density_g_per_cm3": 6.44, "volume_Å3_per_atom": 20.97, "magnetic_order": "none", "dimensions_of_bonding": 3, "is_polar": false, "nearest_neighbours_Å": {"Zr–Rh": 2.67, "Sc–Rh": 2.84}, "neighbours": {"Sc": "4 Rh (2 at 2.84, 1 at 3.44 and 1 at 3.46 Å, the nearest two 75° apart), 7 Zr at 3.26 to 3.62 Å and 4 Sc (2 at 3.44 and 2 at 3.50 Å)", "Zr1": "4 Rh at 2.68 Å, 6 Sc (4 at 3.26 and 2 at 3.62 Å) and 4 Zr (2 at 3.36 and 2 at 3.44 Å)", "Zr2": "3 Rh (2 at 2.67 and 1 at 2.80 Å), 6 Zr at 3.11 to 3.44 Å and 4 Sc (2 at 3.31 and 2 at 3.37 Å)", "Rh": "5 Zr (2 at 2.67, 2 at 2.68 and 1 at 2.80 Å), 4 Sc (2 at 2.84, 1 at 3.44 and 1 at 3.46 Å) and 2 Rh at 3.44 Å"}, "lowest_mixture_of_other_formulas": [{"formula": "ScRh", "space_group": "Pm-3m", "share_of_atoms": 0.571, "formation_energy_eV_per_atom": -1.075, "structure_is_from": "the Materials Project"}, {"formula": "Zr", "share_of_atoms": 0.429}], "energy_above_that_mixture_meV_per_atom": 99}, "notes_on_the_results": {"notes": ["No lower state came from starting with parallel or opposed spins. The first, coarse run had moments, which died in the relaxation."]}, "run_times": {"relaxation_and_ground_state": ["The learned potential PET-MAD, first guess at the structure, which DFT may not use (7 atoms): 16 s on 4 vCPUs (AMD EPYC).", "r²SCAN single point, 16 runs (7 atoms): from 12 s to 84 s (both of those: 240 k-points, spin-polarised, light settings) on 4 vCPUs, summing to 9.2 min.", "r²SCAN single point, 6 runs: from 20 s (7 atoms, 735 k-points) to 71 s (14 atoms, 120 k-points, spin-polarised, light settings) on 16 vCPUs (Intel Xeon), summing to 3.7 min.", "r²SCAN relaxation, 2 runs (7 atoms, 288 k-points, spin-polarised, 7 steps): 21 to 23 s each on 16 vCPUs (AMD EPYC).", "r²SCAN single point with band energies (7 atoms, 288 k-points, bands at 420 k-points): 15 s on 16 vCPUs (Intel Xeon).", "Together these used 1.9 vCPU-hours."]}}